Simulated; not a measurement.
{"series": "Permittivity and gap: perovskite AZrO₃, as a (001) film at +1% biaxial strain", "what_changes": "A", "about": "These values are gathered from the members' own records, and the series may have further members that aren't given here. A pair of members is compared in the methods that have both. The methods disagree on it if two put it in opposite orders, each by more than any stated margin, and it's otherwise too close to tell if one is within that margin. Signs are counted likewise. A percentage is null where the mean size is within the margin. Agreement between methods doesn't show that they're right.", "quantities": [{"quantity": "1000 over the static permittivity normal to the film", "methods_and_checks": ["DFT in VASP at 0 K, in small ordered cells, from structures that the learned potential PET-MAD proposed. Each functional has its own relaxations. A ferroelectric cell's permittivity is that of one frozen domain. So a dopant or strain that makes it more polar can lower it here, and yet raise it at room temperature, by bringing the Curie point nearer. No such permittivity has a check against measurements. Of the checks against measurements that bear on such cells, r²SCAN+rVV10 passed 2 and missed 1, as the members' records say."], "members": [{"member": "Ba", "note": "Its own record lists a doubt.", "r²SCAN+rVV10": 23.4, "PBEsol": 19.9, "LDA": 22.3}, {"member": "Ca", "r²SCAN+rVV10": 36.4, "PBEsol": 33.8, "LDA": 37.7}, {"member": "Sr", "r²SCAN+rVV10": 29.7, "PBEsol": 27.1, "LDA": 30.2}], "agreement": {"margin": 0.5, "all methods": {"on_each_member's_sign": {"agree": 3, "disagree": 0}, "on_each_pair's_order": {"agree": 3, "disagree": 0}}, "PBEsol against r²SCAN+rVV10": {"on_each_member's_sign": {"agree": 3, "disagree": 0}, "on_each_pair's_order": {"agree": 3, "disagree": 0}, "mean_difference": -2.9, "mean_absolute_difference_as_percent_of_the_mean_size": 9.7, "mean_absolute_difference_in_changes_between_members_as_percent_of_their_mean_size": 6.9}, "LDA against r²SCAN+rVV10": {"on_each_member's_sign": {"agree": 3, "disagree": 0}, "on_each_pair's_order": {"agree": 3, "disagree": 0}, "mean_difference": 0.233, "mean_absolute_difference_as_percent_of_the_mean_size": 3.2, "mean_absolute_difference_in_changes_between_members_as_percent_of_their_mean_size": 18.5}}}, {"quantity": "1000 over the mean static permittivity", "methods_and_checks": ["DFT in VASP at 0 K, in small ordered cells, from structures that the learned potential PET-MAD proposed. Each functional has its own relaxations. A ferroelectric cell's permittivity is that of one frozen domain. So a dopant or strain that makes it more polar can lower it here, and yet raise it at room temperature, by bringing the Curie point nearer. No such permittivity has a check against measurements. Of the checks against measurements that bear on such cells, r²SCAN+rVV10 passed 2 and missed 1, as the members' records say."], "members": [{"member": "Ba", "note": "Its own record lists a doubt.", "r²SCAN+rVV10": 17.5, "PBEsol": 15.0, "LDA": 18.0}, {"member": "Ca", "r²SCAN+rVV10": 23.6, "PBEsol": 20.8, "LDA": 23.6}, {"member": "Sr", "r²SCAN+rVV10": 27.0, "PBEsol": 24.9, "LDA": 28.7}], "agreement": {"margin": 0.4, "all methods": {"on_each_member's_sign": {"agree": 3, "disagree": 0}, "on_each_pair's_order": {"agree": 3, "disagree": 0}}, "PBEsol against r²SCAN+rVV10": {"on_each_member's_sign": {"agree": 3, "disagree": 0}, "on_each_pair's_order": {"agree": 3, "disagree": 0}, "mean_difference": -2.47, "mean_absolute_difference_as_percent_of_the_mean_size": 10.9, "mean_absolute_difference_in_changes_between_members_as_percent_of_their_mean_size": 7.4}, "LDA against r²SCAN+rVV10": {"on_each_member's_sign": {"agree": 3, "disagree": 0}, "on_each_pair's_order": {"agree": 3, "disagree": 0}, "mean_difference": 0.733, "mean_absolute_difference_as_percent_of_the_mean_size": 3.2, "mean_absolute_difference_in_changes_between_members_as_percent_of_their_mean_size": 17.9}}}, {"quantity": "the permittivity between fields of ±1 MV/cm normal to the film", "methods_and_checks": ["DFT in VASP at 0 K, in small ordered cells, from structures that the learned potential PET-MAD proposed. Each functional has its own relaxations. For such cells it has no check against measurements."], "members": [{"member": "Ba", "note": "Its own record lists a doubt.", "r²SCAN+rVV10": 42.7, "PBEsol": 49.9, "LDA": 44.6}, {"member": "Ca", "r²SCAN+rVV10": 27.7, "PBEsol": 29.5, "LDA": 26.6}, {"member": "Sr", "r²SCAN+rVV10": 33.6, "PBEsol": 36.8, "LDA": 32.6}], "agreement": {"margin": 1.3, "all methods": {"on_each_member's_sign": {"agree": 3, "disagree": 0}, "on_each_pair's_order": {"agree": 3, "disagree": 0}}, "PBEsol against r²SCAN+rVV10": {"on_each_member's_sign": {"agree": 3, "disagree": 0}, "on_each_pair's_order": {"agree": 3, "disagree": 0}, "mean_difference": 4.07, "mean_absolute_difference_as_percent_of_the_mean_size": 11.7, "mean_absolute_difference_in_changes_between_members_as_percent_of_their_mean_size": 36.0}, "LDA against r²SCAN+rVV10": {"on_each_member's_sign": {"agree": 3, "disagree": 0}, "on_each_pair's_order": {"agree": 3, "disagree": 0}, "mean_difference": -0.0667, "mean_absolute_difference_as_percent_of_the_mean_size": 3.8, "mean_absolute_difference_in_changes_between_members_as_percent_of_their_mean_size": 20.0}}}, {"quantity": "the gap, in eV", "methods_and_checks": ["DFT in VASP at 0 K, in small ordered cells, from structures that the learned potential PET-MAD proposed. Each functional has its own relaxations, but for the hybrids and any G₀W₀, which are on the r²SCAN+rVV10 structures. Of the checks against measurements that bear on such cells, HSE06 passed 1 and missed none, as the members' records say."], "members": [{"member": "Ba", "note": "Its own record lists a doubt.", "r²SCAN+rVV10": 3.66, "PBEsol": 3.17, "LDA": 3.22, "HSE06": 4.66, "dielectric-dependent hybrid": 4.98}, {"member": "Ca", "r²SCAN+rVV10": 4.57, "PBEsol": 4.01, "LDA": 4.04, "HSE06": 5.66, "dielectric-dependent hybrid": 6.08}, {"member": "Sr", "r²SCAN+rVV10": 4.27, "PBEsol": 3.73, "LDA": 3.77, "HSE06": 5.33, "dielectric-dependent hybrid": 5.75}], "agreement": {"margin": 0.02, "all methods": {"on_each_member's_sign": {"agree": 3, "disagree": 0}, "on_each_pair's_order": {"agree": 3, "disagree": 0}}, "PBEsol against r²SCAN+rVV10": {"on_each_member's_sign": {"agree": 3, "disagree": 0}, "on_each_pair's_order": {"agree": 3, "disagree": 0}, "mean_difference": -0.53, "mean_absolute_difference_as_percent_of_the_mean_size": 12.7, "mean_absolute_difference_in_changes_between_members_as_percent_of_their_mean_size": 7.7}, "LDA against r²SCAN+rVV10": {"on_each_member's_sign": {"agree": 3, "disagree": 0}, "on_each_pair's_order": {"agree": 3, "disagree": 0}, "mean_difference": -0.49, "mean_absolute_difference_as_percent_of_the_mean_size": 11.8, "mean_absolute_difference_in_changes_between_members_as_percent_of_their_mean_size": 9.9}, "HSE06 against r²SCAN+rVV10": {"on_each_member's_sign": {"agree": 3, "disagree": 0}, "on_each_pair's_order": {"agree": 3, "disagree": 0}, "mean_difference": 1.05, "mean_absolute_difference_as_percent_of_the_mean_size": 25.2, "mean_absolute_difference_in_changes_between_members_as_percent_of_their_mean_size": 9.9}, "dielectric-dependent hybrid against r²SCAN+rVV10": {"on_each_member's_sign": {"agree": 3, "disagree": 0}, "on_each_pair's_order": {"agree": 3, "disagree": 0}, "mean_difference": 1.44, "mean_absolute_difference_as_percent_of_the_mean_size": 34.5, "mean_absolute_difference_in_changes_between_members_as_percent_of_their_mean_size": 20.9}}}]}